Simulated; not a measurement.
{"material": "amorphous ZrSiO₄", "defect": "interstitial Cu", "method": "These results are calculated by density functional theory, in the hybrid HSE06 unless a key names another functional. The film is modelled by 6 periodic cells, with no surface, which were chosen from 8 for a low energy, a wide gap and few dangling bonds. First the learned potential PET-MAD-S 1.6 quenched them from the melt at about 70 K/ps, with springs to keep hot anions from pairing. r²SCAN then aged each by keeping whichever of over 100 local disturbances lowered it, and r²SCAN+rVV10 relaxed it to zero stress. Plain r²SCAN then relaxed its atoms once more. Each site is a random hollow of a cell. The film only relaxes about the defect, and isn't melted or annealed with it, so an impurity that was there during growth may be bonded otherwise. The search can move the defect by a bond or more, and to another place at each charge. Our plane-wave PAW DFT code relaxed each charge at fixed volume and spin, first in r²SCAN (500 eV) from distorted starts and from the neighbouring charges' structures, and then in HSE06 (450 eV) from the best of those, at Γ. Spin–orbit coupling and zero-point motion are left out. Charged cells have Kumagai and Oba's correction, and vertical levels that of Gake et al., both in our own code, with the film's dielectric constants from perturbation theory in r²SCAN, at Γ in one to three of its cells.", "known_error": "In our tests, mostly on vacancies, H and main-group guests in oxides and nitrides, a site's thermodynamic level in HSE06 moved by 0.05 eV in VASP at the same structures (root mean square), by 0.2 in a cell four times as large, and by 0.2 with 60% more starts, which moved a mean of six sites by 0.1. Most hardly moved, and a few by 1 eV or more. Those starts moved HSE06's vertical levels by 0.4 eV, and formation energies in both HSE06 and r²SCAN by 0.2, apart from two sites in Si₃N₄. Where we compared them, HSE06's gaps of such cells lay from about 1.5 eV under measured ones (SiO₂ and AlN) to about 1 over (Nb₂O₅), so whether a level near an edge is in a real film's gap isn't settled.", "check_against_measurements": "In HSE06, eleven vertical levels in amorphous oxides were 0.9 eV from measured absorption, photoemission and detrapping energies (root mean square), which misses our bar of 0.6, though an absorption also has the attraction that these leave out. The error in a change was 1.2 eV, against 2.1 for predicting none. HSE06's thermodynamic levels in two silicate glasses failed against redox potentials in melts: under 80% of pairs were in order, and changes were worse than predicting none. A melt compensates each charge and these cells don't, and the errors follow the defect's charge, by about 1 eV for each unit.", "definitions": "A level is the Fermi level at which two relaxed charges are equal in energy, whatever barrier lies between them. A vertical level keeps the atoms of its first charge, and has no attraction between electron and hole. Each method's edges are its own highest filled and lowest empty levels of the same cell with nothing added. They can be tail states, and they and the film's own traps can lie on the miscoordinated atoms that a fast quench leaves. U is the level at which a charge gains an electron less that at which it loses one. It is given only at sites where every carrier is on or beside the defect, and the spin on the Cu changes in both steps with no bond between anions made or broken, so its mean needn't be the difference of the mean levels. A carrier counts as spread if under about half of it lies in a sphere of 15 atoms' volume. So small a cell can't hold a shallow, hydrogen-like state. A state with no unpaired electron is spin-restricted. Each method has its own state of each charge, which is the lowest that it found, except that one with a spread carrier has to be 0.7 eV lower to count, and one with a carrier trapped elsewhere 0.5 eV. Charges that weren't tried can be lower, as the film itself can trap further carriers. A bond is any contact within 0.45 Å of the covalent radii's sum that no third atom bridges at over 80°. Formation energies have the Fermi level at the method's own valence edge, and exchange atoms with fcc Cu. They leave out what the glass itself gained, where undoing the defect shows a gain. If the Cu held all the change, its formal valence would be the charge. An atom's spin or share is that in its Voronoi cell.", "charges_tried": ["+3", "+2", "+1", "0", "−1"], "site": "3 of 6", "place_angstrom": [9.39, 10.73, 6.15], "the_host_cells_atoms_by_number_of_bonds_in_r2scan": {"O": {"2": 35, "3": 36, "4": 1}, "Si": {"4": 18}, "Zr": {"5": 2, "6": 12, "7": 4}}, "structure_before_relaxing_made_from_the_r2scan_host": {"lattice_angstrom": [[10.848, -0.002, -0.094], [0.002, 11.508, -0.171], [-0.094, -0.176, 11.243]], "positions_angstrom": {"O1": [0.78, 3.13, 5.16], "O2": [8.02, 4.83, 6.69], "O3": [3.99, 6.51, 6.01], "O4": [7.89, 0.67, 5.81], "O5": [2.69, 11.34, 8.39], "O6": [3.62, 6.67, 0.74], "O7": [9.21, 7.22, 9.17], "O8": [5.0, 9.96, 8.96], "O9": [8.06, 8.43, 2.76], "O10": [6.27, 6.5, 0.48], "O11": [8.39, 2.78, 8.98], "O12": [2.01, 3.77, 9.98], "O13": [9.93, 1.72, 6.6], "O14": [1.41, 6.09, 8.55], "O15": [4.26, 0.64, 5.85], "O16": [6.31, 8.15, 7.55], "O17": [3.59, 4.4, 3.79], "O18": [5.92, 10.49, 6.37], "O19": [2.33, 8.51, 7.72], "O20": [8.98, 3.4, 0.19], "O21": [10.34, 4.21, 2.33], "O22": [10.35, 4.62, 9.74], "O23": [9.97, 0.84, 4.06], "O24": [1.38, 7.99, 1.55], "O25": [10.65, 4.18, 7.25], "O26": [-0.04, 9.41, 8.21], "O27": [10.43, 7.43, 3.07], "O28": [1.72, 0.41, 10.93], "O29": [10.73, 1.99, 9.95], "O30": [5.35, 2.07, 4.16], "O31": [4.7, 7.31, 9.29], "O32": [9.02, 5.8, 1.0], "O33": [6.46, 0.85, 8.43], "O34": [1.26, 10.71, 3.89], "O35": [2.81, 1.86, 3.83], "O36": [6.04, 3.16, 10.44], "O37": [8.55, 5.71, 4.28], "O38": [10.49, 9.04, 5.04], "O39": [7.59, 8.79, 5.36], "O40": [4.85, 2.76, 1.59], "O41": [5.09, 6.25, 2.82], "O42": [9.86, 6.91, 6.44], "O43": [4.05, 2.05, 8.38], "O44": [5.1, 8.67, 1.5], "O45": [7.59, 5.12, 9.41], "O46": [1.25, 6.22, -0.11], "O47": [9.02, -0.09, 9.77], "O48": [3.81, 4.74, 8.21], "O49": [2.45, 8.43, 10.49], "O50": [1.62, 5.68, 3.09], "O51": [8.16, 10.02, 7.68], "O52": [7.44, 3.96, 2.23], "O53": [3.29, 8.52, 3.32], "O54": [0.8, 0.64, 2.0], "O55": [7.84, 10.41, 0.95], "O56": [4.06, 1.56, -0.35], "O57": [8.59, 3.05, 4.76], "O58": [6.32, 4.44, 4.81], "O59": [9.15, 1.08, 1.29], "O60": [1.45, 2.14, 7.64], "O61": [3.57, 10.86, 1.86], "O62": [10.12, 10.1, 2.32], "O63": [6.59, 1.1, 0.5], "O64": [7.26, 12.07, 2.9], "O65": [7.05, 8.5, 10.0], "O66": [6.07, 3.52, 7.81], "O67": [5.33, 10.14, 3.67], "O68": [1.95, 2.95, 1.56], "O69": [1.73, 7.52, 5.07], "O70": [9.23, 8.39, 0.35], "O71": [3.9, 3.2, 6.08], "O72": [0.03, 9.95, 10.64], "Si73": [4.3, 9.6, 2.57], "Si74": [7.0, 9.33, 6.71], "Si75": [9.64, 3.15, 10.04], "Si76": [2.3, 7.48, 0.33], "Si77": [6.91, 3.65, 9.17], "Si78": [5.07, 7.05, 1.38], "Si79": [0.38, 2.84, 6.69], "Si80": [5.72, 8.52, 9.04], "Si81": [8.79, 9.31, 1.65], "Si82": [0.07, 11.42, 3.08], "Si83": [4.45, 3.42, 7.59], "Si84": [8.87, 4.24, 1.58], "Si85": [7.67, 0.48, 1.53], "Si86": [1.13, 5.06, 9.76], "Si87": [9.09, 1.59, 5.17], "Si88": [3.94, 2.0, 4.99], "Si89": [7.89, 4.5, 5.12], "Si90": [5.47, 2.21, 0.18], "Zr91": [10.52, 0.35, 11.28], "Zr92": [8.9, 7.65, 4.44], "Zr93": [1.15, 8.77, 3.56], "Zr94": [3.38, 6.45, 4.18], "Zr95": [7.85, 6.7, 10.78], "Zr96": [2.25, 1.83, 9.44], "Zr97": [9.21, 9.27, 9.5], "Zr98": [0.13, 6.18, 1.83], "Zr99": [3.42, 6.66, 7.9], "Zr100": [1.64, 3.61, 3.38], "Zr101": [9.36, 5.58, 7.84], "Zr102": [8.28, 0.62, 8.04], "Zr103": [1.72, 9.8, 9.26], "Zr104": [4.66, 0.03, 7.9], "Zr105": [5.54, 4.06, 3.07], "Zr106": [2.9, 1.21, 1.49], "Zr107": [0.54, 8.17, 6.65], "Zr108": [6.13, 11.68, 4.51], "Cu109": [9.39, 10.73, 6.15]}}, "gap_in_hse06_ev": 5.61, "gap_in_r2scan_ev": 4.39, "levels": [{"charges": "+3/+2", "above_valence_edge_in_hse06_ev": 0.21, "below_conduction_edge_in_hse06_ev": 5.4, "above_valence_edge_in_r2scan_ev": -0.45, "notes_on_hse06": ["Here a carrier lies mainly on the film's atoms beyond the defect's first neighbours at charge +3, in a trap that the film has anyway or that the defect made."]}, {"charges": "+2/+1", "above_valence_edge_in_hse06_ev": 2.06, "below_conduction_edge_in_hse06_ev": 3.55, "above_valence_edge_in_r2scan_ev": 1.26}, {"charges": "+1/0", "above_valence_edge_in_hse06_ev": 4.51, "below_conduction_edge_in_hse06_ev": 1.1, "above_valence_edge_in_r2scan_ev": 3.71}, {"charges": "0/−1", "above_valence_edge_in_hse06_ev": 4.39, "below_conduction_edge_in_hse06_ev": 1.22, "above_valence_edge_in_r2scan_ev": 3.43}, {"charges": "+1/−1", "above_valence_edge_in_hse06_ev": 4.45, "below_conduction_edge_in_hse06_ev": 1.16, "above_valence_edge_in_r2scan_ev": 3.57}], "vertical_levels": [{"from_charge": "+2", "to_charge": "+1", "above_valence_edge_in_hse06_ev": 3.59, "below_conduction_edge_in_hse06_ev": 2.02}, {"from_charge": "+1", "to_charge": "+2", "above_valence_edge_in_hse06_ev": 0.34, "below_conduction_edge_in_hse06_ev": 5.27}, {"from_charge": "0", "to_charge": "+1", "above_valence_edge_in_hse06_ev": 3.0, "below_conduction_edge_in_hse06_ev": 2.61}, {"from_charge": "0", "to_charge": "−1", "above_valence_edge_in_hse06_ev": 5.61, "below_conduction_edge_in_hse06_ev": 0.0, "notes_on_hse06": ["Here it lies within the conduction band."]}, {"from_charge": "−1", "to_charge": "0", "above_valence_edge_in_hse06_ev": 1.54, "below_conduction_edge_in_hse06_ev": 4.07}], "u_by_charge_in_hse06_ev": {"+1": 2.45, "0": -0.12}, "states_in_hse06": [{"charge": "+3", "unpaired_electrons": 2, "carriers": "some trapped elsewhere in the film", "lowest_of_the_charges_tried_at_fermi_levels": "below 0.21 eV", "formation_energy_in_r2scan_ev": -2.19, "correction_included_in_hse06_ev": 1.86, "bonds_of_the_added_Cu": "O at 1.91, O at 1.93, O at 1.93, O at 2.19 Å", "atoms_with_most_spin": [{"atom": "Cu109", "spin": 0.75}, {"atom": "O58", "spin": 0.69, "from_the_added_atom_angstrom": 5.7, "bonds": "Si at 1.65, Zr at 2.12 Å"}, {"atom": "O37", "spin": 0.24, "from_the_added_atom_angstrom": 7.8, "bonds": "Si at 1.60, Zr at 2.04 Å"}], "other_minima": [{"uncorrected_energy_over_this_in_hse06_ev": 0.55, "unpaired_electrons": 0, "carriers": "on or beside the defect"}, {"uncorrected_energy_over_this_in_hse06_ev": 0.57, "unpaired_electrons": 0, "carriers": "on or beside the defect"}], "unpaired_electrons_tried_in_either_method": [0, 2], "starts": {"HSE06": 3, "r²SCAN": 24}, "largest_force_ev_per_angstrom": 0.033, "relaxed_positions_of_atoms_that_moved_over_0.15_angstrom": {"O2": [8.08, 4.69, 6.73], "O6": [3.68, 6.96, 0.76], "O8": [5.11, 10.14, 9.0], "O10": [6.32, 6.63, 0.63], "O15": [4.22, 1.0, 5.83], "O16": [6.2, 8.28, 7.52], "O17": [3.62, 4.11, 3.96], "O18": [5.84, 10.62, 6.33], "O20": [9.15, 3.25, 0.2], "O27": [10.44, 7.25, 3.18], "O28": [1.62, 0.33, 10.77], "O30": [5.46, 2.39, 4.23], "O31": [4.65, 7.51, 9.34], "O33": [6.48, 1.0, 8.36], "O35": [2.76, 1.85, 4.08], "O37": [8.39, 5.71, 4.3], "O41": [4.96, 6.12, 2.82], "O44": [5.26, 8.7, 1.94], "O48": [3.9, 4.89, 8.49], "O49": [2.28, 8.5, 10.48], "O50": [1.73, 5.53, 3.01], "O53": [3.19, 8.43, 3.41], "O54": [0.73, 0.49, 1.91], "O55": [7.8, 10.28, 1.02], "O58": [6.37, 4.62, 4.77], "O59": [9.06, 0.92, 1.36], "O61": [3.37, 10.65, 1.73], "O62": [10.13, 9.96, 2.43], "O64": [7.01, 11.95, 2.87], "O67": [4.65, 10.53, 3.91], "O68": [2.02, 2.71, 1.6], "O69": [1.67, 7.37, 5.09], "O71": [3.94, 3.52, 6.28], "O72": [-0.11, 9.99, 10.58], "Si73": [4.14, 9.59, 2.7], "Si78": [5.1, 7.14, 1.51], "Si83": [4.46, 3.58, 7.79], "Si85": [7.57, 0.34, 1.53], "Si88": [3.97, 2.62, 4.95], "Zr91": [10.36, 0.37, 11.2], "Zr93": [1.07, 8.64, 3.61], "Zr94": [3.33, 6.34, 4.27], "Zr96": [2.17, 1.83, 9.31], "Zr105": [5.63, 4.07, 2.86], "Zr106": [2.77, 0.95, 1.22], "Zr108": [6.02, 11.88, 4.55], "Cu109": [13.72, 11.59, 4.53]}}, {"charge": "+2", "unpaired_electrons": 1, "carriers": "on or beside the defect", "lowest_of_the_charges_tried_at_fermi_levels": "above 0.21 eV and below 2.06 eV", "formation_energy_in_r2scan_ev": -2.64, "correction_included_in_hse06_ev": 0.97, "bonds_of_the_added_Cu": "O at 1.91, O at 1.91, O at 1.91, O at 2.25 Å", "atoms_with_most_spin": [{"atom": "Cu109", "spin": 0.74}], "unpaired_electrons_tried_in_either_method": [1], "starts": {"HSE06": 3, "r²SCAN": 17}, "largest_force_ev_per_angstrom": 0.019, "relaxed_positions_of_atoms_that_moved_over_0.15_angstrom": {"O6": [3.68, 6.9, 0.73], "O8": [5.08, 10.11, 9.0], "O10": [6.33, 6.61, 0.63], "O15": [4.19, 0.93, 5.86], "O17": [3.59, 4.07, 3.96], "O20": [9.16, 3.26, 0.2], "O27": [10.46, 7.3, 3.14], "O30": [5.39, 2.23, 4.17], "O31": [4.67, 7.48, 9.35], "O35": [2.74, 1.8, 4.05], "O41": [4.93, 6.12, 2.81], "O44": [5.23, 8.68, 1.89], "O48": [3.92, 4.86, 8.45], "O49": [2.31, 8.49, 10.48], "O50": [1.72, 5.53, 3.03], "O53": [3.2, 8.43, 3.4], "O59": [9.1, 0.93, 1.37], "O61": [3.39, 10.68, 1.75], "O62": [10.16, 9.98, 2.42], "O64": [7.07, 11.89, 2.88], "O67": [4.69, 10.47, 3.91], "O68": [2.0, 2.77, 1.59], "O69": [1.69, 7.37, 5.08], "O71": [3.98, 3.45, 6.26], "Si73": [4.15, 9.59, 2.68], "Si83": [4.49, 3.55, 7.77], "Si85": [7.61, 0.33, 1.53], "Si88": [3.96, 2.55, 4.93], "Zr94": [3.34, 6.32, 4.27], "Zr100": [1.54, 3.51, 3.33], "Zr105": [5.66, 4.05, 2.95], "Zr106": [2.85, 1.04, 1.28], "Zr108": [6.03, 11.84, 4.54], "Cu109": [13.71, 11.55, 4.54]}}, {"charge": "+1", "unpaired_electrons": 0, "carriers": "on or beside the defect", "lowest_of_the_charges_tried_at_fermi_levels": "above 2.06 eV and below 4.45 eV", "formation_energy_in_r2scan_ev": -1.38, "correction_included_in_hse06_ev": 0.33, "bonds_of_the_added_Cu": "O at 1.85, O at 1.92, O at 2.41 Å", "unpaired_electrons_tried_in_either_method": [0, 2], "starts": {"HSE06": 1, "r²SCAN": 21}, "largest_force_ev_per_angstrom": 0.028, "relaxed_positions_of_atoms_that_moved_over_0.15_angstrom": {"Cu109": [13.41, 11.33, 4.84]}}, {"charge": "0", "unpaired_electrons": 1, "carriers": "on or beside the defect", "formation_energy_in_r2scan_ev": 2.33, "bonds_of_the_added_Cu": "O at 1.97, O at 2.01, Zr at 2.90 Å", "atoms_with_most_spin": [{"atom": "Cu109", "spin": 0.37}, {"atom": "Zr107", "spin": 0.29, "from_the_added_atom_angstrom": 2.9, "bonds": "O at 2.04, O at 2.06, O at 2.06, O at 2.09, O at 2.09, Cu at 2.90 Å"}], "other_minima": [{"uncorrected_energy_over_this_in_hse06_ev": 1.42, "unpaired_electrons": 1}], "unpaired_electrons_tried_in_either_method": [1], "starts": {"HSE06": 2, "r²SCAN": 23}, "largest_force_ev_per_angstrom": 0.045, "relaxed_positions_of_atoms_that_moved_over_0.15_angstrom": {"O1": [0.97, 3.04, 5.22], "O4": [8.05, 0.63, 5.88], "O5": [2.67, 11.31, 8.64], "O8": [4.93, 9.8, 8.92], "O9": [8.03, 8.67, 2.76], "O12": [2.05, 3.75, 10.16], "O14": [1.48, 5.99, 8.65], "O15": [3.55, 0.34, 6.19], "O17": [3.75, 4.55, 3.88], "O25": [10.65, 4.34, 7.06], "O28": [1.72, 0.59, 11.07], "O30": [5.5, 1.14, 4.66], "O31": [4.71, 7.15, 9.2], "O35": [3.08, 1.76, 3.82], "O37": [8.32, 5.79, 4.3], "O38": [10.35, 9.06, 4.86], "O39": [7.56, 9.11, 5.29], "O40": [5.03, 2.92, 1.73], "O41": [5.11, 6.45, 2.82], "O42": [9.71, 7.11, 6.4], "O44": [4.97, 8.73, 1.35], "O48": [3.74, 4.6, 7.98], "O55": [8.02, 10.46, 0.68], "O56": [4.08, 1.7, -0.17], "O58": [6.34, 4.14, 4.74], "O60": [1.47, 2.34, 7.79], "O64": [7.44, 11.81, 2.78], "O67": [5.27, 9.91, 3.65], "O68": [2.06, 3.03, 1.77], "O71": [4.13, 2.87, 6.02], "Si83": [4.48, 3.28, 7.54], "Si85": [7.76, 0.48, 1.4], "Si88": [4.02, 1.5, 5.14], "Si90": [5.51, 2.32, 0.3], "Zr98": [0.16, 6.05, 1.92], "Zr100": [1.98, 3.6, 3.59], "Zr105": [5.64, 4.39, 2.98], "Zr107": [0.54, 8.36, 6.56], "Zr108": [6.61, 11.06, 4.39], "Cu109": [12.77, 10.77, 5.66]}}, {"charge": "−1", "unpaired_electrons": 0, "carriers": "on or beside the defect", "lowest_of_the_charges_tried_at_fermi_levels": "above 4.45 eV", "formation_energy_in_r2scan_ev": 5.76, "correction_included_in_hse06_ev": -0.05, "bonds_of_the_added_Cu": "O at 1.90, Si at 2.22, Zr at 3.04 Å", "other_minima": [{"uncorrected_energy_over_this_in_hse06_ev": 0.09, "unpaired_electrons": 0}], "unpaired_electrons_tried_in_either_method": [0], "starts": {"HSE06": 2, "r²SCAN": 28}, "largest_force_ev_per_angstrom": 0.023, "relaxed_positions_of_atoms_that_moved_over_0.15_angstrom": {"O1": [1.13, 2.9, 5.21], "O2": [8.19, 4.95, 6.76], "O3": [3.91, 6.65, 6.05], "O4": [8.06, 0.64, 5.99], "O5": [3.0, 11.29, 8.87], "O7": [9.14, 6.96, 9.24], "O8": [5.1, 9.71, 8.84], "O10": [6.29, 6.52, 0.72], "O11": [8.14, 2.86, 8.85], "O12": [1.94, 3.65, 10.15], "O13": [10.11, 1.76, 6.64], "O14": [1.33, 5.95, 8.67], "O15": [0.95, -0.98, 7.38], "O16": [6.61, 7.96, 7.46], "O17": [4.05, 4.8, 3.94], "O18": [5.92, 10.27, 6.46], "O19": [2.35, 8.35, 7.62], "O22": [10.31, 4.45, 9.55], "O25": [10.85, 4.29, 6.97], "O26": [-0.04, 8.62, 8.45], "O27": [10.45, 7.24, 3.1], "O28": [1.48, 0.93, 11.0], "O29": [10.16, 1.7, 9.54], "O30": [5.28, 0.89, 5.6], "O31": [4.77, 7.08, 9.07], "O32": [9.24, 5.8, 0.88], "O33": [6.6, 0.68, 8.49], "O34": [1.21, 10.79, 3.69], "O35": [3.36, 1.64, 3.74], "O36": [5.88, 3.09, 10.32], "O37": [8.24, 5.8, 4.33], "O38": [10.36, 9.19, 4.72], "O39": [7.62, 9.13, 5.19], "O40": [5.12, 3.52, 1.66], "O41": [5.17, 6.78, 2.95], "O42": [9.92, 7.17, 6.25], "O43": [4.18, 1.94, 8.28], "O44": [5.0, 8.87, 1.27], "O45": [7.29, 5.12, 9.58], "O46": [1.25, 6.01, 0.0], "O47": [8.81, -0.39, 9.93], "O48": [3.52, 4.54, 7.91], "O49": [2.35, 8.19, 10.33], "O50": [1.77, 5.61, 3.46], "O51": [8.36, 9.94, 7.63], "O52": [7.63, 4.08, 2.18], "O53": [3.19, 8.67, 3.14], "O54": [0.6, 0.78, 1.94], "O55": [7.54, 10.48, 1.16], "O56": [3.96, 1.89, 0.03], "O57": [8.77, 3.12, 4.9], "O58": [6.42, 4.11, 4.8], "O60": [1.51, 2.2, 7.82], "O61": [3.38, 10.93, 1.65], "O62": [10.02, 10.18, 2.18], "O63": [6.39, 1.32, 0.81], "O64": [7.27, 12.23, 3.08], "O65": [7.03, 8.31, 9.97], "O66": [5.94, 3.65, 7.69], "O67": [5.21, 10.27, 3.48], "O68": [2.12, 3.14, 2.05], "O69": [1.74, 7.87, 4.97], "O70": [9.13, 8.57, 0.26], "O71": [3.83, 2.9, 5.89], "O72": [0.16, 10.09, 10.45], "Si73": [4.18, 9.75, 2.37], "Si74": [7.17, 9.27, 6.73], "Si75": [9.44, 3.1, 9.84], "Si77": [6.71, 3.71, 9.1], "Si78": [5.05, 7.27, 1.38], "Si79": [0.55, 2.84, 6.71], "Si80": [5.82, 8.28, 8.89], "Si81": [8.65, 9.4, 1.58], "Si82": [-0.06, 11.49, 3.0], "Si83": [4.37, 3.31, 7.38], "Si84": [9.0, 4.26, 1.44], "Si85": [7.54, 0.58, 1.66], "Si86": [1.07, 4.92, 9.85], "Si87": [9.17, 1.62, 5.29], "Si88": [3.71, 1.28, 5.32], "Si90": [5.41, 2.54, 0.42], "Zr91": [10.37, 0.38, 11.17], "Zr93": [1.03, 8.84, 3.36], "Zr94": [3.4, 6.76, 4.21], "Zr96": [2.5, 1.83, 9.5], "Zr97": [9.28, 9.09, 9.5], "Zr98": [0.38, 5.87, 2.06], "Zr99": [3.27, 6.55, 7.91], "Zr100": [2.47, 3.58, 3.89], "Zr101": [9.72, 5.79, 7.64], "Zr102": [8.45, 0.6, 8.2], "Zr103": [1.72, 9.69, 9.06], "Zr104": [4.84, -0.11, 7.98], "Zr105": [5.92, 4.75, 3.0], "Zr106": [2.62, 1.29, 1.58], "Zr107": [0.56, 8.71, 6.48], "Zr108": [6.54, 11.14, 4.57], "Cu109": [13.09, 11.53, 6.15]}}]}